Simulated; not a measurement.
{"formula": "Mg6PdO8", "space_group": "Fm-3m", "property": "barrier to an ion's migration", "of": {"ion": "O", "charge": -2, "mechanism": "vacancy", "path": "the easiest"}, "method": {"name": "HSE06 in a supercell, on paths from nudged elastic bands in the learned potential PET-MAD", "program": "The DFT code, with UPET 0.3.1 and ASE 3.30 for the paths", "known_error": "In our tests on 21 barriers of charged defects in insulators, nearly all of them vacancies, HSE06 missed the measured one by 0.16 eV on average and was too low in 17, where r²SCAN missed by 0.13 eV."}, "notes": ["The barrier is the least energy, above the lowest form of one isolated vacancy, at which the hops that were found join into an endless path. The energy to make the vacancy, its binding to other defects, and zero-point motion are left out.", "The supercell has 60 atoms and repeats every 8.4 Å, with the crystal's lattice held. The vacancy is made by removing O²⁻, against a uniform background charge, so no polaron goes with it. The lattice is r²SCAN's, and HSE06's own could give another barrier. The potential has no notion of charge, so its own energies may be those of another charge.", "The potential's own figures come from structures that the learned potential PET-MAD relaxed and DFT didn't. The potential was trained on r²SCAN, and has no notion of charge.", "HSE06 samples the supercell's whole zone with one special k-point.", "The limiting hop is that of DFT's path, and needn't be the one that sets the potential's own barrier.", "Within one search, any second potential only recalculates the energies, with no atom moved, and its figures aren't given here.", "An element's sites are numbered in the order in which the structure lists them.", "The search follows a limited number of forms and hops, and can miss a lower path.", "Fixed settings of the search for hops, unless a run says otherwise: BFGS relaxes the defect's forms to 0.015 eV/Å or for 150 steps, whichever comes first. Each hop is first relaxed halfway along, in up to 5 of the roomiest ways past the atoms in between. Only hops that may bear on a barrier, and a few more, get a band, by one of those ways. Another way gets one only if its middle lies below that band's top, so a lower way can be missed. A band starts with 5 to 9 images between its ends, and has springs of 1 eV/Å² and the improved tangent. FIRE moves it to 0.3 eV/Å or for 25 steps, and then, with its top image climbing and looser limits for the others, to 0.04 eV/Å or for 80 steps. A band that passes a resting place is split there. A top image that hasn't settled is then moved on its own, by BFGS. A hop is given up if its ends relax to other places, if over 0.12 eV/Å is left on its top image, or if an atom jumps over 2.2 Å between images. In a larger cell BFGS relaxes each form and saddle to 0.01 eV/Å or for 110 steps, with a saddle kept from moving along its unstable mode, or along its band if none is found. It counts as lost there if its fastest atom's distance to one of its 4 nearest neighbours changes by over 0.3 Å. Any band still running 120 minutes into the search is stopped, and so is any relaxation at 180 minutes.", "Fixed settings of the denser bands in PET-MAD: up to 12 hops that still have no saddle, and may decide the easiest path or the barrier that was asked for, get such bands from two starts, and keep the lower. Those have 7 to 35 images between their ends, whatever number the run has set, and springs of 5 eV/Å². FIRE moves them whole for up to 250 steps, and only then do their top images climb, by BFGS. They are given up 220 minutes into the search, and in this potential the search's other two limits on time are 180 minutes longer than usual.", "Fixed settings of DFT's correction of a hop: it takes up to 10 quasi-Newton steps, which start from the potential's force constants and move no atom over 0.2 Å. They end once the next is predicted to change the energy by under 0.02 eV, or 0.06 after the last that is allowed, and that change is added. A saddle whose first forces reach 0.15 eV/Å (rms) is also tested by a step off it, if any step is left. HSE06 takes its own such steps after the semilocal functional's, from that one's geometry and force constants wherever it has settled the cell.", "The remaining notes are on the crystal's structure and ground state.", "In our tests on compounds of Rh, Ir, Pd, Pt or Au with oxygen or a halogen, the gap in r²SCAN was typically 30 to 50% narrower than HSE06's, which may itself be too wide."], "caution": "Some of these results are doubtful; see the notes after them.", "structure": {"cell": {"a": 8.429}, "sites": [["Mg", "24d", 0, 0.25, 0.25], ["Pd", "4a", 0, 0, 0], ["O", "8c", 0.25, 0.25, 0.25], ["O", "24e", 0.2377, 0, 0]], "relaxed_in": "r²SCAN", "starting_structure": "a guess, made by putting other elements into another crystal's structure, and relaxing or resizing it with learned potentials"}, "values": {"barrier_eV": 1.97, "path_crosses_the_crystal": "in all three directions", "hops_calculated_in_DFT": [{"between": "O2 and O1", "length_Å": 2.98, "direction": "along ⟨110⟩", "saddle_above_the_lowest_form_eV": 1.97}, {"between": "O2 and O2", "length_Å": 2.83, "direction": "along ⟨110⟩", "saddle_above_the_lowest_form_eV": 2.3}, {"between": "O2 and O2", "length_Å": 3.13, "direction": "along ⟨110⟩", "saddle_above_the_lowest_form_eV": 3.41}], "energy_above_the_lowest_form_eV": {"O2": 0.0, "O1": 0.16}, "neighbours_of_the_moving_ion": {"at_the_limiting_saddle": "2 Mg at 1.82 Å and 1 Pd at 2.25 Å", "nearest_other_atom_there": "Mg at 2.37 Å", "nearest_Mg_there_had_they_not_moved": "1.51 Å", "nearest_Mg_when_it_is_on_its_lattice_site": "6 at 2.11 Å"}, "by_the_learned_potential_alone": {"barrier_without_size_correction_eV": null, "energies_along_the_limiting_hop_without_size_correction_eV": [0.0, 0.51, 1.99, 3.5, 4.09, 3.13, 2.45], "limiting_hop_bows_by_Å": 0.0}}, "ground_state": {"method": "r²SCAN", "program": "dft", "energy_above_hull_meV_per_atom": 0, "magnetic_order": "none"}, "notes_on_the_results": {"notes": ["As the potential relaxes it in this supercell, without DFT, the vacancy is lowest at O2. It is 2.45 eV higher at O1.", "The barrier isn't corrected for the strain between the defect and its periodic copies, which is often worth 0.1 eV. The potential's correction, from a cell of 240 atoms (14.6 Å), wasn't applied, since the potential misses HSE06's energy for a form or saddle here by over 0.2 eV. With the larger cell's energies, the potential's own barrier would go from 3.58 to 2.86 eV. No elastic band was run there, and its forms and saddles were only relaxed again, so one of them may have turned into another. By a sum over point charges, the charge's interaction with its copies makes the barrier too high by about 0.8 eV divided by the static permittivity, which wasn't calculated.", "For comparison, r²SCAN by the DFT code puts the limiting saddle 1.99 eV above the same form of the vacancy, in the same supercell, where HSE06 has 1.97.", "On the vacancy as r²SCAN had relaxed it, HSE06 found forces of 0.27 eV/Å (rms), and took 1 step, which moved atoms by up to 0.03 Å. On the saddle as r²SCAN had relaxed it, HSE06 found forces of 0.22 eV/Å (rms), and took 1 step, which moved atoms by up to 0.05 Å.", "Of 6 candidate hops, the potential has a finished band for 3. The search dropped 1 of the 6 beforehand, for lying over about 8 eV halfway or for sliding to another resting place. Those with no finished band include one from O2 to O2, of 4.01 Å along ⟨100⟩, whose roughly relaxed middle lies at 5.67 eV.", "The potential's own barrier has no value, since the vacancy's forms shift against each other by 1.08 eV between supercells of 60 and 240 atoms. Taken as they stand, its energies give 3.58 eV in this supercell. The potential's own barrier is rough, as any over 3 eV is, since a potential learns few cells that are so squeezed."]}, "run_times": {"this_property": ["HSE06 single point, 17 runs: from 9 s (15 atoms, 4×4×4 k-mesh) to 33 s (59 atoms, 1 k-point, charged cell) on 16 vCPUs (AMD EPYC), summing to 6.0 min.", "r²SCAN single point, 23 runs: from 5 s (15 atoms, 4×4×4 k-mesh) to 16 s (59 atoms, 1 k-point, charged cell) on 4 vCPUs, summing to 4.3 min.", "The learned potential PET-MAD, relaxations and nudged elastic bands for a vacancy's hops, then single points of the smaller cell in PET-OMat (59 atoms, at least 3 paths, minima and saddles relaxed again with 239 atoms): 11 min on 16 vCPUs (AMD EPYC).", "The learned potential PET-MAD, finite-difference Hessian to precondition DFT's steps, 5 runs (59 atoms): 37 to 52 s each on 4 vCPUs, summing to 3.7 min.", "Together these used 5.2 vCPU-hours."]}}